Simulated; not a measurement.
{"formula": "RbCu2VS4", "space_group": "Ama2", "property": "point defect", "of": {"defect": "Mo on V's site"}, "method": {"name": "HSE06 supercell at one k-point, with the atoms held where r²SCAN left them after a search in PBEsol, and corrected for its size", "program": "VASP 6.6.1, with our DFT code for the band gap and the permittivities, and pydefect 0.10.1 for the correction"}, "notes": ["Charges from +1 to −1 were calculated, in a supercell of 64 atoms whose images lie 12.1 Å apart. There, at one mean-value k-point, away from Γ, VASP relaxed eleven defect structures with PBEsol, and then, with r²SCAN, the best at each charge that the defect held. A relaxation stops, often at its first step in the second functional, once it is predicted to gain under 4 meV more in the first or 8 meV in the second, and that gain is counted. One that runs out of steps may have up to 50 meV left. The size correction (after Kumagai and Oba) uses a static permittivity of 7.5 to 8.7 by axis.", "Only the nearest neighbours are listed, so longer bonds may be left out.", "The remaining notes are on the crystal's structure and ground state.", "r²SCAN puts Cu's and Ag's filled d levels too high, so such a compound's gap is typically 0.6 to 1.1 eV too narrow, and can close."], "caution": "Some of these results are doubtful; see the notes after them.", "structure": {"cell": {"a": 7.404, "b": 18.397, "c": 5.391}, "sites": [["Rb", "4b", 0.25, 0.1826, 0], ["Cu", "4a", 0, 0, 0.2629], ["Cu", "4b", 0.25, 0.396, 0.2464], ["V", "4b", 0.25, 0.3934, 0.7468], ["S", "4b", 0.25, 0.2991, 0.5096], ["S", "4b", 0.25, 0.4927, 0.5137], ["S", "8c", 0.0095, 0.3942, 0.9814]], "relaxed_in": "r²SCAN", "starting_structure": "a measured one from the Crystallography Open Database"}, "values": {"host_band_gap_eV": 2.15, "stable_charges": [1, 0], "further_charges_may_be_stable": true, "transition_levels": [{"charges": "+1/0", "above_valence_band_eV": 1.1, "below_conduction_band_eV": 1.04}]}, "ground_state": {"method": "r²SCAN", "program": "our DFT code", "energy_above_hull_meV_per_atom": 0, "magnetic_order": "none"}, "notes_on_the_results": {"notes": ["VASP then ran HSE06 on two of the defect's structures and on the perfect cell, with the atoms held. Those are the states that were stable in r²SCAN or might become so, with any other spin that lay lowest in PBEsol but that neither of the two could hold, and the hybrid hasn't tested any other charge. The valence-band top is the perfect cell's highest level, moved by r²SCAN's step from its k-point to the true top, and the gap of 2.1 eV is HSE06's by our DFT code.", "As the Fermi level rises through the gap, the defect's charge goes from +1 to 0. (+1/0) lies 1.10 eV above the valence-band top and 1.04 eV below the conduction-band bottom. No negative state was found to be stable in the gap.", "Counting from the valence-band top, the study from r²SCAN's energies, in the same gap, has (+1/0) at 1.28 eV.", "At a charge of +1, it has 4 S at 2.20 to 2.27 Å, where V had 4 S at 2.15 to 2.22 Å. At a charge of 0, with one unpaired electron and 77% of the atoms' spin on one Mo, it has 4 S at 2.25 to 2.30 Å and 2 Cu at 2.71 Å, where V had 4 S at 2.15 to 2.22 Å and 2 Cu at 2.70 Å.", "Where Mo has a partly filled d or f shell, its levels are less sure, since its structures and spins come from semilocal functionals, and a hybrid too can misplace such a shell. At a charge of −1 the extra electrons spread widely from each of the search's usual starting structures that settled in PBEsol, whose conduction band lies too low. So four distorted starting structures were relaxed again at a k-point where that band lies 0.07 eV higher. None gave a settled structure with those electrons localised in the gap. A DX centre isn't ruled out."], "on_the_method": {"known_error": "Twenty donors' levels were 0.13 eV from measured ones on average, but the eight deeper than 0.1 eV were 0.3 off and the worst 1.2."}}, "run_times": {"this_property": ["Our DFT code, r²SCAN single point (16 atoms, 36 k-points): 36 s on 4 vCPUs (Intel Xeon Platinum 8259CL).", "Our DFT code, HSE06 single point with band energies (16 atoms, 48 k-points, bands at 1 k-point): 4.1 min on 16 vCPUs (AMD EPYC).", "Our DFT code, r²SCAN single point with band energies (16 atoms, 48 k-points, bands at 4 k-points): 18 s on 4 vCPUs (AMD EPYC).", "Our DFT code, r²SCAN DFPT Γ-point phonons, permittivity and Born charges with their ground state (16 atoms, 72 k-points, further k-points of its own for the field's response): 4.0 min on 4 vCPUs (AMD EPYC 9R45).", "pydefect, finite-size charge corrections, 12 runs: 2 to 3 s each on 4 vCPUs (AMD EPYC), summing to 30 s.", "Its runs, timed or not, include those on the perfect crystal, and the semilocal search for the defect's structures."]}}